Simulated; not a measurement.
{"formula": "Tl4Bi2S5", "space_group": "Pnma", "property": "refractive index and optical absorption", "method": {"name": "r²SCAN+rVV10 by independent particles, moved to HSE06's gap, without excitons, local fields, phonons or spin–orbit coupling", "program": "dft", "known_error": "In our tests on 54 crystals with direct gaps over 1.2 eV, it missed the refractive index measured below the gap by 3% on average, while Abbe numbers were about a quarter too high, and absorption near the edge was often only half the measured."}, "notes": ["If p, d or f levels of Tl and Bi form a band edge, spin–orbit coupling mixes them, which can brighten a weak or forbidden transition, though not one that parity forbids, and can shrink the spread between polarisations.", "The onsets share the error of HSE06's gap. In our tests on 56 compounds of Tl, Pb or Bi, HSE06 without spin–orbit coupling missed the measured gap by 0.5 eV on average, and was usually too wide.", "Coordinates of k are in the reciprocal axes of the conventional cell.", "The remaining notes are on the crystal's structure and ground state.", "The ground state's band edges weren't searched for again with spin–orbit coupling, so its gap with that may be too wide. The ground state's two gaps alone don't show whether spin–orbit coupling has inverted the bands.", "Without spin–orbit coupling, the gap in r²SCAN+rVV10 of a compound of Pb, Bi or Po can be far wider than the real one, as it is in PbTe and Bi₂Te₃.", "With spin–orbit coupling a gap in r²SCAN+rVV10 is usually too narrow, unless the bands are inverted, so it needn't be nearer the real one than the gap without."], "caution": "Some of these results are doubtful; see the notes after them.", "values": {"refractive_index_at_long_wavelengths": 3.45, "electronic_permittivity": 11.9, "refractive_index_at_589_nm": 4.52, "refractive_index_at_589_nm_by_polarisation": {"along a": 4.44, "along b": 4.46, "along c": 4.66}, "birefringence_at_long_wavelengths": 0.06, "birefringence_at_589_nm": 0.214, "abbe_number": null, "onset_of_direct_absorption_at_1_per_μm_eV": 1.72, "onset_above_band_gap_eV": 0.37, "onset_of_direct_absorption_at_10_per_μm_eV": 2.16, "direct_absorption_at_589_nm_per_μm": 7.6, "efficiency_of_an_ideal_solar_cell_0.5_μm_thick_by_direct_absorption_percent": 22.3}, "structure": {"cell": {"a": 16.827, "b": 4.087, "c": 17.404}, "sites": [["Tl", "4c", 0.075, 0.25, 0.0825], ["Tl", "4c", 0.3044, 0.25, 0.0806], ["Tl", "4c", 0.3161, 0.25, 0.4338], ["Tl", "4c", 0.3152, 0.25, 0.7314], ["Bi", "4c", 0.0591, 0.25, 0.4114], ["Bi", "4c", 0.0709, 0.25, 0.7578], ["S", "4c", 0.0474, 0.25, 0.9085], ["S", "4c", 0.0463, 0.25, 0.2573], ["S", "4c", 0.0682, 0.25, 0.5823], ["S", "4c", 0.3169, 0.25, 0.2681], ["S", "4c", 0.3328, 0.25, 0.9013]], "relaxed_in": "r²SCAN+rVV10", "starting_structure": "a measured one from the Crystallography Open Database"}, "ground_state": {"method": "r²SCAN+rVV10", "program": "dft", "energy_above_hull_meV_per_atom": 0, "magnetic_order": "none"}, "notes_on_the_results": {"notes": ["Every transition is moved up by 0.25 eV, which makes the least direct gap 1.48 eV, as in HSE06. The band gap in HSE06 is 1.35 eV, and without phonons nothing is absorbed between the two.", "The transition across r²SCAN+rVV10's least direct gap, at the zone-boundary point k = (0, 0.5, 0.5), is weak: its Kane energy 2|p|²/m is 0.48 eV, as a mean over polarisations (0.00 along a, 0.84 along b and 0.60 along c). Several states lie at each end, and the Kane energy is summed over those at one end. The first transition at that point whose mean Kane energy is 1 eV or more lies 0.59 eV higher.", "Some polarisation reaches 1 per μm at 1.71 eV, and at 1.83 eV all of them do, a spread of 0.12 eV. By axis, it is first reached at 1.72 eV along a, 1.83 eV along b and 1.71 eV along c.", "Up to 8 eV, the mean ε₂, smoothed by 0.1 eV, has a peak of 25 at 3.5 eV.", "Light of 589 nm lies above the direct gap, so the index there is the real part of a complex one, which we haven't tested and which can change fast with the wavelength. The mean index rises by 0.3365 from 656 to 486 nm, for an Abbe number of 10.5, which doesn't count, since the crystal absorbs at or near those wavelengths.", "Sunlight (AM1.5G) offers 34.7 mA/cm² above the band gap of 1.35 eV, of which a film 500 nm thick on a mirror, with no reflection at its front, absorbs 23.2 by direct transitions. With only the radiative loss of a perfect absorber with that gap, a film's efficiency would be 22.3%.", "Spin–orbit coupling, which is left out, narrows the least direct gap by 0.33 eV, and may move the onsets by as much. The absorption at 589 nm could then be much stronger. A solar cell's efficiency could be far from this one."]}, "run_times": {"this_property": ["HSE06 single point with band energies (44 atoms, 4 k-points, bands at 6 k-points): 45 s on 32 vCPUs (AMD EPYC).", "r²SCAN+rVV10 single point with independent-particle optics (44 atoms, 16 k-points, 4-point k-mesh for the optics, 437 bands, k·p interpolation between the k-points): 97 s on 16 vCPUs (AMD EPYC).", "r²SCAN+rVV10 single point with independent-particle optics (44 atoms, 16 k-points, 1 k-point for the optics, 67 empty bands): 54 s on 16 vCPUs (AMD EPYC).", "Together these used 64 vCPU-minutes."]}}